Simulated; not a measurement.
{"formula": "K2SbF6", "space_group": "P4_2/mnm", "property": "Mössbauer parameters", "of": {"nucleus": "121Sb"}, "method": {"name": "r²SCAN", "program": "dft", "known_error": "In our tests its isomer shifts missed 16 measured ones by 0.5 mm/s on average, and its quadrupole couplings missed 83 measured ones of various elements, three of them Sb's, by 10% in the median."}, "notes": ["The parameters are for atoms at rest. Velocities are for the γ ray of 37.13 keV. The coupling is eQVzz, for the ground level's tabulated quadrupole moment Q of −543 mb (Stone, IAEA, INDC(NDS)-0833, 2021).", "The hyperfine field rests on the calculated magnetic order, leaves out its orbital and dipolar parts, and isn't given as a value. At Sb in Pd₂MnSb it was 15% too large (Phys. Rev. C 13, OSTI 7362589).", "The isomer shift is against InSb, from the density at the nucleus by a straight line that is fitted to the measured shifts of 16 sites. In our tests that line put InSb itself at +0.47 mm/s, and not at zero. How well it ranks similar crystals hasn't been tested.", "Spin–orbit coupling is left out, which can move the gradients at and beside Sb. In our tests it moved some heavy elements' by next to nothing, and Bi's in Bi₂Se₃ by over half.", "The gradients are those of the magnetic state, whose order, uneven filling of the orbitals or slight distortion can give a site a gradient or an asymmetry that the structure's symmetry forbids.", "The remaining notes are on the crystal's structure and ground state.", "r²SCAN can choose the wrong magnetic order, or give one to a crystal that really has none."], "caution": "The crystal's structure or ground state is in some doubt; see the notes after the results.", "values": {"sites": {"Sb": {"isomer_shift_mm_per_s": -2.63, "quadrupole_coupling_mm_per_s": -1.2, "Vzz_1e21_V_per_m2": 2.73, "asymmetry": 0.57, "Vzz_axis": "at right angles to c", "contact_hyperfine_field_T": null}}}, "structure": {"cell": {"a": 5.586, "c": 11.382}, "sites": [["K", "4e", 0, 0, 0.3365], ["Sb", "2a", 0, 0, 0], ["F", "4f", 0.2582, 0.2582, 0], ["F", "8j", 0.3253, 0.3253, 0.3676]], "relaxed_in": "r²SCAN", "starting_structure": "a guess, made by putting other elements into a known structure and scaling its cell"}, "ground_state": {"method": "r²SCAN", "program": "dft", "energy_above_hull_meV_per_atom": 113, "magnetic_order": "antiferromagnetic", "kind_of_order_is_decided_in_this_method": false}, "notes_on_the_results": {"notes": ["At Sb the calculation gives a contact hyperfine field of size 950.1 T.", "By Löwdin's projections, Sb's valence shell holds 1.45 s and 1.40 p electrons, of which the p orbital along the axis of Vzz holds 0.46 electrons, and the two across it 0.47 each on average. These counts move charge from anions to cations, so they compare only between sites with like neighbours, and to about 0.03 electron. In our tests an imbalance of under 0.2 electron followed the gradient poorly. In a few test crystals an s electron was worth about −19 mm/s of shift, and a p electron +1.", "The remaining notes are on the crystal's structure and ground state.", "The magnetic order is undecided, since the lowest states are too close to rank with confidence.", "The gap depends on the order: in r²SCAN and on the same k-points, another state, with a net moment of 1.0 μB per formula unit, has a gap that is 0.26 eV narrower.", "Where a spin is spread over several atoms, as here, the gap in r²SCAN was typically about half of HSE06's in our tests.", "By the formula's charges, its Sb has a partly filled s shell, so in the real crystal those ions may split into two valences, and have no moments. In our tests the lowest forms of BaBiO₃, SrBiO₃ and BiO₂ had two Bi sites and no moments."]}, "run_times": {"this_property": ["r²SCAN single point with electric field gradients (36 atoms, 64 k-points, spin-polarised): 53 s on 16 vCPUs (Intel Xeon).", "r²SCAN single point (36 atoms, 64 k-points, spin-polarised): 89 s on 16 vCPUs (Intel Xeon).", "Together these used 38 vCPU-minutes."]}}